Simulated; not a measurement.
{"formula": "BaPd6Ga12", "space_group": "R-3m", "property": "electric field gradients and quadrupole couplings", "method": {"name": "r²SCAN", "program": "our DFT code", "known_error": "In our tests on 74 crystals, 83 quadrupole couplings of various elements lay typically 10% from the measured ones, and within 25% four times in five, though small ones can be far off."}, "notes": ["The gradients are for atoms at rest. Vzz is the tensor's principal value of largest size. A coupling is the size of eQVzz/h, for the isotope's tabulated quadrupole moment Q (Stone, IAEA, INDC(NDS)-0833, 2021). A site's number counts its element's sites in the structure's order.", "The gradient at Pd is what is left of large parts that cancel. In our repeats of gradients over 0.3 × 10²¹ V/m² that passed our other checks, our DFT code's and VASP's sizes differed by over a quarter at 3 of 36 sites of Pd and 12 of 55 of Pt."], "caution": "Some of these results are doubtful; see the notes after them.", "values": {"sites": {"Ba": {"Vzz_1e21_V_per_m2": -0.27, "asymmetry": 0.0, "isotope": "137Ba", "quadrupole_coupling_size_MHz": 1.52, "highest_NQR_line_MHz": 0.758}, "Pd": {"Vzz_1e21_V_per_m2": 0.96, "asymmetry": 0.1, "isotope": "105Pd", "quadrupole_coupling_size_MHz": 15.4, "highest_NQR_line_MHz": 4.6}, "Ga1": {"Vzz_1e21_V_per_m2": -6.26, "asymmetry": 0.42, "Vzz_axis": "at right angles to c (towards a neighbouring Ga)", "isotope": "69Ga", "quadrupole_coupling_size_MHz": 25.9, "highest_NQR_line_MHz": 13.3}, "Ga2": {"Vzz_1e21_V_per_m2": 5.21, "asymmetry": 0.02, "Vzz_axis": "at right angles to c", "isotope": "69Ga", "quadrupole_coupling_size_MHz": 21.5, "highest_NQR_line_MHz": 10.8}}}, "structure": {"cell": {"a": 11.31, "c": 9.015}, "sites": [["Ba", "3a", 0, 0, 0], ["Pd", "18h", 0.1422, 0.8578, 0.5716], ["Ga", "18g", 0.3885, 0, 0.5], ["Ga", "18h", 0.0858, 0.9142, 0.3203]], "relaxed_in": "r²SCAN", "starting_structure": "a calculated one from the Alexandria database"}, "ground_state": {"method": "r²SCAN", "program": "our DFT code", "energy_above_hull_meV_per_atom": 42, "magnetic_order": "none"}, "notes_on_the_results": {"notes": ["By Löwdin's projections, Ga1's p orbital along the axis of Vzz holds 0.77 electrons, and the two across it 0.67 each on average; Ga2's p orbital along the axis of Vzz holds 0.60 electrons, and the two across it 0.71 each on average. These counts move charge from anions to cations, so they compare only between sites with like neighbours, and to about 0.03 electron. In our tests an imbalance of under 0.2 electron followed the gradient poorly.", "At Ba and Pd, a coarser mesh of k-points may change the gradient by up to a quarter, or by 0.04 × 10²¹ V/m² where it is small."]}, "run_times": {"this_property": ["Our DFT code, r²SCAN single point with electric field gradients, 2 runs (19 atoms): 25 s (7×7×7 k-mesh) and 44 s (9×9×9 k-mesh) on 16 vCPUs (Intel Xeon).", "Our DFT code, r²SCAN single point (19 atoms, 7×7×7 k-mesh): 31 s on 16 vCPUs (Intel Xeon).", "Together these used 27 vCPU-minutes."]}}